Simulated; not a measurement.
{"material": "amorphous Ho₀.₇Si₀.₃O₁.₆₅ on GaN", "family": "amorphous insulators on GaN and silicon carbide", "design": {"channel": "GaN", "host": "Ho", "guest": "Si", "share": 0.3, "nitrogen": 0}, "what": "one periodic stack of amorphous Ho₀.₇Si₀.₃O₁.₆₅ and GaN(0001), with two interfaces", "formula": "Ga120Ho28H18N120O75Si12", "method": "Quenched from the melt with the learned potential PET-MAD, and partly relaxed in r²SCAN (our DFT code) with the channel's inner planes held. The barriers use this stack's line-up, HSE06 edges for the channel, and dielectric-dependent PBE0 edges for the vibrating glass. The channel is two mirrored halves, whose backs are capped with hydrogen and face each other across a gap.", "check_against_measurements": {"summary": "Barriers for holes were compared with 18 photoemission values from three groups, mostly of simple oxides on GaN. A change of insulator within one group's values was 0.63 eV off, against 1.03 eV for predicting no change, but among the metal oxides alone it was hardly better than predicting no change. Barriers for electrons failed the same check (1.6 eV off, no better than no change), and oxynitrides, the interface's own dipole and the other properties are unchecked.", "properties": {"barrier for holes": {"bar": "missed, with an error in a change of 0.63 eV, where 0.5 was allowed and predicting no change gives 1.03", "least_change_taken_as_resolved": "0.65 eV"}}, "failed": {"barrier for electrons": "an error in a change of 1.63 eV, against a bar of 0.50 and 1.60 for predicting no change"}}, "known_limit": "Against 12 measured cases on GaN and SiC, ten of this method's conduction edges were within about 0.8 eV, as often high as low. MgO's was about 3 eV too low, and that of an oxide of Al and Ti 1.5 eV too high. So a change in the barrier for electrons between insulators was no better than predicting none. Where our DFT code holds a lanthanide's 4f shell in the core, it uses pslibrary's PAW files with an added f projector. That projector was set by agreement with VASP, so a repeat in VASP isn't wholly independent.", "caveats": ["The learned potential treated Ho as Y. DFT has Ho with its 4f shell in the core, so the edges leave out any 4f levels.", "By our own rule, a cell is partly crystallised if its cations' strongest Bragg peak is over half a perfect crystal's. Glassy ones have 0.15 to 0.4 of it, and some lie between.", "The hybrid's gaps of these glasses can miss those of real films by about 2 eV either way. Silica's is 9.9 eV against a measured 8.9 (Afanas'ev and Stesmans, 2000), and MgO's barriers on GaN are 2.3 eV for holes and 0.1 for electrons, against a measured 1.2 and 2.8 (Supardan and colleagues, 2019)."], "quench_ps": 13.8, "partly_crystallised": false, "strongest_bragg_peak_of_the_cations": 0.282, "barriers_ev": {"electrons": 2.452, "holes": 0.757}, "r2scan_gap_at_one_k_point_ev": 2.283, "largest_force_left_ev_angstrom": 0.047, "structure_from_learned_potential": {"lattice_angstrom": [[9.567, 5.524, 0.0], [-9.567, 5.524, 0.0], [0.0, 0.0, 46.422]], "sites_fractional": [["Ga", 0.9995, 0.502, 0.6041], ["Ga", 0.1653, 0.8361, 0.6027], ["Ga", 0.9992, 0.0012, 0.6043], ["Ga", 0.1634, 0.3299, 0.6064], ["Ga", 0.3271, 0.6605, 0.6054], ["Ga", 0.3312, 0.1662, 0.5983], ["Ga", 0.4986, 0.5038, 0.6042], ["Ga", 0.6623, 0.8333, 0.6039], ["Ga", 0.4967, 0.9972, 0.6092], ["Ga", 0.6678, 0.3334, 0.6027], ["Ga", 0.8272, 0.6652, 0.6054], ["Ga", 0.8337, 0.1714, 0.6047], ["N", 0.1635, 0.6684, 0.5908], ["N", 0.3354, 0.9974, 0.5895], ["N", 0.1616, 0.1659, 0.589], ["N", 0.3297, 0.4955, 0.5907], ["N", 0.4938, 0.8317, 0.5921], ["N", 0.5022, 0.3377, 0.5908], ["N", 0.6647, 0.6677, 0.5898], ["N", 0.8324, 0.0028, 0.5921], ["N", 0.6626, 0.1622, 0.5913], ["N", 0.8325, 0.5027, 0.5904], ["N", 0.9944, 0.8317, 0.5911], ["N", 0.0007, 0.336, 0.5907], ["Ga", 0.1664, 0.6666, 0.5485], ["Ga", 0.3346, 0.9983, 0.548], ["Ga", 0.1648, 0.1671, 0.5477], ["Ga", 0.3325, 0.4991, 0.5488], ["Ga", 0.4986, 0.8335, 0.5495], ["Ga", 0.5015, 0.3354, 0.548], ["Ga", 0.6666, 0.6668, 0.5483], ["Ga", 0.8334, 0.0006, 0.5489], ["Ga", 0.6654, 0.1647, 0.549], ["Ga", 0.8338, 0.5011, 0.5484], ["Ga", 0.9988, 0.8329, 0.5486], ["Ga", 0.0006, 0.3338, 0.5488], ["N", 0.0, 0.5, 0.5347], ["N", 0.1667, 0.8333, 0.5347], ["N", 0.0, 0.0, 0.5347], ["N", 0.1667, 0.3333, 0.5347], ["N", 0.3333, 0.6667, 0.5347], ["N", 0.3333, 0.1667, 0.5347], ["N", 0.5, 0.5, 0.5347], ["N", 0.6667, 0.8333, 0.5347], ["N", 0.5, 0.0, 0.5347], ["N", 0.6667, 0.3333, 0.5347], ["N", 0.8333, 0.6667, 0.5347], ["N", 0.8333, 0.1667, 0.5347], ["Ga", 0.0, 0.5, 0.4925], ["Ga", 0.1667, 0.8333, 0.4925], ["Ga", 0.0, 0.0, 0.4925], ["Ga", 0.1667, 0.3333, 0.4925], ["Ga", 0.3333, 0.6667, 0.4925], ["Ga", 0.3333, 0.1667, 0.4925], ["Ga", 0.5, 0.5, 0.4925], ["Ga", 0.6667, 0.8333, 0.4925], ["Ga", 0.5, 0.0, 0.4925], ["Ga", 0.6667, 0.3333, 0.4925], ["Ga", 0.8333, 0.6667, 0.4925], ["Ga", 0.8333, 0.1667, 0.4925], ["N", 0.1667, 0.6667, 0.4787], ["N", 0.3333, 1.0, 0.4787], ["N", 0.1667, 0.1667, 0.4787], ["N", 0.3333, 0.5, 0.4787], ["N", 0.5, 0.8333, 0.4787], ["N", 0.5, 0.3333, 0.4787], ["N", 0.6667, 0.6667, 0.4787], ["N", 0.8333, 1.0, 0.4787], ["N", 0.6667, 0.1667, 0.4787], ["N", 0.8333, 0.5, 0.4787], ["N", 0.0, 0.8333, 0.4787], ["N", 1.0, 0.3333, 0.4787], ["Ga", 0.1667, 0.6667, 0.4366], ["Ga", 0.3333, 1.0, 0.4366], ["Ga", 0.1667, 0.1667, 0.4366], ["Ga", 0.3333, 0.5, 0.4366], ["Ga", 0.5, 0.8333, 0.4366], ["Ga", 0.5, 0.3333, 0.4366], ["Ga", 0.6667, 0.6667, 0.4366], ["Ga", 0.8333, 1.0, 0.4366], ["Ga", 0.6667, 0.1667, 0.4366], ["Ga", 0.8333, 0.5, 0.4366], ["Ga", 0.0, 0.8333, 0.4366], ["Ga", 1.0, 0.3333, 0.4366], ["N", 0.0, 0.5, 0.4228], ["N", 0.1667, 0.8333, 0.4228], ["N", 0.0, 0.0, 0.4228], ["N", 0.1667, 0.3333, 0.4228], ["N", 0.3333, 0.6667, 0.4228], ["N", 0.3333, 0.1667, 0.4228], ["N", 0.5, 0.5, 0.4228], ["N", 0.6667, 0.8333, 0.4228], ["N", 0.5, 0.0, 0.4228], ["N", 0.6667, 0.3333, 0.4228], ["N", 0.8333, 0.6667, 0.4228], ["N", 0.8333, 0.1667, 0.4228], ["Ga", 0.0, 0.5, 0.3806], ["Ga", 0.1667, 0.8333, 0.3806], ["Ga", 0.0, 0.0, 0.3806], ["Ga", 0.1667, 0.3333, 0.3806], ["Ga", 0.3333, 0.6667, 0.3806], ["Ga", 0.3333, 0.1667, 0.3806], ["Ga", 0.5, 0.5, 0.3806], ["Ga", 0.6667, 0.8333, 0.3806], ["Ga", 0.5, 0.0, 0.3806], ["Ga", 0.6667, 0.3333, 0.3806], ["Ga", 0.8333, 0.6667, 0.3806], ["Ga", 0.8333, 0.1667, 0.3806], ["N", 0.1667, 0.6667, 0.3668], ["N", 0.3333, 1.0, 0.3668], ["N", 0.1667, 0.1667, 0.3668], ["N", 0.3333, 0.5, 0.3668], ["N", 0.5, 0.8333, 0.3668], ["N", 0.5, 0.3333, 0.3668], ["N", 0.6667, 0.6667, 0.3668], ["N", 0.8333, 1.0, 0.3668], ["N", 0.6667, 0.1667, 0.3668], ["N", 0.8333, 0.5, 0.3668], ["N", 0.0, 0.8333, 0.3668], ["N", 1.0, 0.3333, 0.3668], ["H", 0.3333, 1.0, 0.3449], ["H", 0.1667, 0.1667, 0.3449], ["H", 0.3333, 0.5, 0.3449], ["H", 0.5, 0.8333, 0.3449], ["H", 0.6667, 0.6667, 0.3449], ["H", 0.6667, 0.1667, 0.3449], ["H", 0.8333, 0.5, 0.3449], ["H", 0.0, 0.8333, 0.3449], ["H", 1.0, 0.3333, 0.3449], ["Ga", 0.0035, 0.5028, 0.0035], ["Ga", 0.1695, 0.8339, 0.0042], ["Ga", 0.0019, 0.999, 0.9995], ["Ga", 0.1721, 0.3301, 0.001], ["Ga", 0.3363, 0.6673, 0.9994], ["Ga", 0.3355, 0.1657, 0.0021], ["Ga", 0.503, 0.4983, 0.9988], ["Ga", 0.6699, 0.8322, 0.9973], ["Ga", 0.5042, 0.0016, 0.0], ["Ga", 0.6715, 0.3336, 0.9993], ["Ga", 0.8376, 0.6653, 0.9983], ["Ga", 0.8383, 0.1702, 0.9991], ["N", 0.172, 0.6672, 0.0156], ["N", 0.3374, 0.0009, 0.0146], ["N", 0.1668, 0.1629, 0.0147], ["N", 0.3359, 0.4992, 0.0133], ["N", 0.505, 0.8334, 0.0132], ["N", 0.5021, 0.3325, 0.014], ["N", 0.6718, 0.6668, 0.012], ["N", 0.8359, 0.0003, 0.0124], ["N", 0.6714, 0.1674, 0.0139], ["N", 0.8356, 0.5021, 0.0144], ["N", 0.999, 0.8329, 0.0139], ["N", 0.0061, 0.3351, 0.0135], ["Ga", 0.1682, 0.6665, 0.057], ["Ga", 0.3348, 0.0007, 0.0566], ["Ga", 0.1663, 0.1658, 0.0565], ["Ga", 0.3341, 0.5003, 0.0555], ["Ga", 0.5011, 0.8333, 0.0553], ["Ga", 0.5008, 0.3339, 0.0558], ["Ga", 0.6676, 0.667, 0.0549], ["Ga", 0.8332, 0.9997, 0.0551], ["Ga", 0.6674, 0.167, 0.0556], ["Ga", 0.8327, 0.5005, 0.0561], ["Ga", 0.9986, 0.8331, 0.0561], ["Ga", 0.0005, 0.3328, 0.056], ["N", 0.0, 0.5, 0.0697], ["N", 0.1667, 0.8333, 0.0697], ["N", 0.0, 0.0, 0.0697], ["N", 0.1667, 0.3333, 0.0697], ["N", 0.3333, 0.6667, 0.0697], ["N", 0.3333, 0.1667, 0.0697], ["N", 0.5, 0.5, 0.0697], ["N", 0.6667, 0.8333, 0.0697], ["N", 0.5, 0.0, 0.0697], ["N", 0.6667, 0.3333, 0.0697], ["N", 0.8333, 0.6667, 0.0697], ["N", 0.8333, 0.1667, 0.0697], ["Ga", 0.0, 0.5, 0.1119], ["Ga", 0.1667, 0.8333, 0.1119], ["Ga", 0.0, 0.0, 0.1119], ["Ga", 0.1667, 0.3333, 0.1119], ["Ga", 0.3333, 0.6667, 0.1119], ["Ga", 0.3333, 0.1667, 0.1119], ["Ga", 0.5, 0.5, 0.1119], ["Ga", 0.6667, 0.8333, 0.1119], ["Ga", 0.5, 0.0, 0.1119], ["Ga", 0.6667, 0.3333, 0.1119], ["Ga", 0.8333, 0.6667, 0.1119], ["Ga", 0.8333, 0.1667, 0.1119], ["N", 0.1667, 0.6667, 0.1257], ["N", 0.3333, 1.0, 0.1257], ["N", 0.1667, 0.1667, 0.1257], ["N", 0.3333, 0.5, 0.1257], ["N", 0.5, 0.8333, 0.1257], ["N", 0.5, 0.3333, 0.1257], ["N", 0.6667, 0.6667, 0.1257], ["N", 0.8333, 1.0, 0.1257], ["N", 0.6667, 0.1667, 0.1257], ["N", 0.8333, 0.5, 0.1257], ["N", 0.0, 0.8333, 0.1257], ["N", 1.0, 0.3333, 0.1257], ["Ga", 0.1667, 0.6667, 0.1678], ["Ga", 0.3333, 1.0, 0.1678], ["Ga", 0.1667, 0.1667, 0.1678], ["Ga", 0.3333, 0.5, 0.1678], ["Ga", 0.5, 0.8333, 0.1678], ["Ga", 0.5, 0.3333, 0.1678], ["Ga", 0.6667, 0.6667, 0.1678], ["Ga", 0.8333, 1.0, 0.1678], ["Ga", 0.6667, 0.1667, 0.1678], ["Ga", 0.8333, 0.5, 0.1678], ["Ga", 0.0, 0.8333, 0.1678], ["Ga", 1.0, 0.3333, 0.1678], ["N", 0.0, 0.5, 0.1816], ["N", 0.1667, 0.8333, 0.1816], ["N", 0.0, 0.0, 0.1816], ["N", 0.1667, 0.3333, 0.1816], ["N", 0.3333, 0.6667, 0.1816], ["N", 0.3333, 0.1667, 0.1816], ["N", 0.5, 0.5, 0.1816], ["N", 0.6667, 0.8333, 0.1816], ["N", 0.5, 0.0, 0.1816], ["N", 0.6667, 0.3333, 0.1816], ["N", 0.8333, 0.6667, 0.1816], ["N", 0.8333, 0.1667, 0.1816], ["Ga", 0.0, 0.5, 0.2238], ["Ga", 0.1667, 0.8333, 0.2238], ["Ga", 0.0, 0.0, 0.2238], ["Ga", 0.1667, 0.3333, 0.2238], ["Ga", 0.3333, 0.6667, 0.2238], ["Ga", 0.3333, 0.1667, 0.2238], ["Ga", 0.5, 0.5, 0.2238], ["Ga", 0.6667, 0.8333, 0.2238], ["Ga", 0.5, 0.0, 0.2238], ["Ga", 0.6667, 0.3333, 0.2238], ["Ga", 0.8333, 0.6667, 0.2238], ["Ga", 0.8333, 0.1667, 0.2238], ["N", 0.1667, 0.6667, 0.2376], ["N", 0.3333, 1.0, 0.2376], ["N", 0.1667, 0.1667, 0.2376], ["N", 0.3333, 0.5, 0.2376], ["N", 0.5, 0.8333, 0.2376], ["N", 0.5, 0.3333, 0.2376], ["N", 0.6667, 0.6667, 0.2376], ["N", 0.8333, 1.0, 0.2376], ["N", 0.6667, 0.1667, 0.2376], ["N", 0.8333, 0.5, 0.2376], ["N", 0.0, 0.8333, 0.2376], ["N", 1.0, 0.3333, 0.2376], ["H", 0.3333, 1.0, 0.2595], ["H", 0.1667, 0.1667, 0.2595], ["H", 0.3333, 0.5, 0.2595], ["H", 0.5, 0.8333, 0.2595], ["H", 0.6667, 0.6667, 0.2595], ["H", 0.6667, 0.1667, 0.2595], ["H", 0.8333, 0.5, 0.2595], ["H", 0.0, 0.8333, 0.2595], ["H", 1.0, 0.3333, 0.2595], ["Si", 0.1708, 0.1549, 0.9473], ["Si", 0.0296, 0.0841, 0.8284], ["O", 0.4957, 0.0028, 0.6492], ["O", 0.9685, 0.4939, 0.6445], ["Ho", 0.5091, 0.3171, 0.9362], ["O", 0.5107, 0.5367, 0.6449], ["O", 0.1605, 0.8606, 0.6435], ["O", 0.3207, 0.7437, 0.7883], ["Ho", 0.8567, 0.8407, 0.9231], ["Ho", 0.0812, 0.4942, 0.8084], ["Ho", 0.1714, 0.0221, 0.8748], ["O", 0.9773, 0.8337, 0.8866], ["Si", 0.7673, 0.3344, 0.7991], ["Ho", 0.5349, 0.266, 0.7387], ["Ho", 0.5238, 0.9216, 0.6943], ["O", 0.5028, 0.8398, 0.9103], ["O", 0.0529, 0.5825, 0.7124], ["O", 0.8136, 0.9953, 0.9037], ["Si", 0.6572, 0.68, 0.6563], ["O", 0.8928, 0.4644, 0.782], ["O", 0.0333, 0.0109, 0.6451], ["O", 0.6844, 0.8366, 0.9571], ["O", 0.5807, 0.2178, 0.9005], ["O", 0.9515, 0.541, 0.8499], ["Ho", 0.3089, 0.4721, 0.6732], ["O", 0.3999, 0.1345, 0.8551], ["O", 0.4857, 0.5415, 0.8534], ["O", 0.5, 0.4937, 0.9596], ["O", 0.853, 0.212, 0.6448], ["O", 0.4987, 0.0015, 0.9606], ["O", 0.5764, 0.0476, 0.8613], ["O", 0.1508, 0.7972, 0.7587], ["Ho", 0.9249, 0.3788, 0.7335], ["O", 0.8213, 0.3485, 0.6899], ["O", 0.7219, 0.5325, 0.8717], ["O", 0.9016, 0.183, 0.7501], ["O", 0.7555, 0.9979, 0.6956], ["O", 0.1611, 0.2899, 0.9603], ["O", 0.0078, 0.525, 0.9632], ["Ho", 0.798, 0.8778, 0.7258], ["O", 0.6544, 0.2157, 0.7771], ["Si", 0.2189, 0.8196, 0.7909], ["Ho", 0.2547, 0.6711, 0.7366], ["Ho", 0.9081, 0.6533, 0.7629], ["O", 0.5266, 0.1112, 0.7098], ["O", 0.7823, 0.8722, 0.7765], ["O", 0.5464, 0.3724, 0.6976], ["Si", 0.494, 0.8087, 0.7815], ["O", 0.6577, 0.7085, 0.8958], ["O", 0.3129, 0.1644, 0.9615], ["Si", 0.027, 0.6718, 0.9497], ["Si", 0.6997, 0.7438, 0.8003], ["O", 0.3109, 0.9783, 0.7989], ["O", 0.281, 0.8515, 0.7051], ["Ho", 0.82, 0.0875, 0.7907], ["O", 0.2778, 0.6172, 0.6428], ["O", 0.5802, 0.9472, 0.8015], ["O", 0.053, 0.1504, 0.7959], ["O", 0.3165, 0.1435, 0.637], ["Ho", 0.2832, 0.3941, 0.8708], ["Si", 0.4739, 0.0887, 0.8799], ["Ho", 0.5083, 0.0984, 0.8172], ["Ho", 0.6876, 0.9075, 0.8661], ["O", 0.5041, 0.8285, 0.7467], ["O", 0.0296, 0.0114, 0.9582], ["O", 0.1564, 0.8104, 0.9649], ["O", 0.1346, 0.4637, 0.7622], ["O", 0.2375, 0.0643, 0.6845], ["O", 0.7576, 0.4605, 0.7381], ["O", 0.6652, 0.3344, 0.8241], ["Ho", 0.4626, 0.6276, 0.9296], ["O", 0.0446, 0.9443, 0.8322], ["O", 0.787, 0.6555, 0.6453], ["O", 0.3351, 0.9727, 0.897], ["O", 0.1546, 0.3076, 0.6454], ["O", 0.6669, 0.6843, 0.6911], ["O", 0.3364, 0.6715, 0.9601], ["Ho", 0.3327, 0.8439, 0.9342], ["O", 0.8722, 0.0518, 0.8373], ["O", 0.2347, 0.4937, 0.9079], ["O", 0.7282, 0.7789, 0.8345], ["O", 0.8562, 0.1885, 0.9596], ["Ho", 0.0291, 0.3664, 0.9367], ["O", 0.9336, 0.3767, 0.8976], ["Ho", 0.1723, 0.6898, 0.6728], ["O", 0.1924, 0.1642, 0.9129], ["Ho", 0.1265, 0.2367, 0.7484], ["O", 0.6612, 0.8167, 0.6431], ["O", 0.3489, 0.6592, 0.6966], ["O", 0.1469, 0.1887, 0.8518], ["Ho", 0.4871, 0.1902, 0.6705], ["O", 0.5345, 0.6914, 0.7922], ["Ho", 0.9802, 0.1468, 0.6788], ["Si", 0.5926, 0.5574, 0.8783], ["O", 0.9036, 0.7514, 0.7235], ["O", 0.0179, 0.042, 0.72], ["Ho", 0.9005, 0.714, 0.8433], ["O", 0.7678, 0.6438, 0.7965], ["O", 0.8635, 0.2819, 0.8161], ["O", 0.6733, 0.3443, 0.961], ["O", 0.6887, 0.3286, 0.6429], ["Ho", 0.177, 0.9669, 0.726], ["Ho", 0.7676, 0.5458, 0.6966], ["Ho", 0.7687, 0.3591, 0.8677], ["O", 0.094, 0.6847, 0.9183], ["Ho", 0.1089, 0.5669, 0.8805], ["O", 0.0877, 0.7136, 0.8102], ["Ho", 0.6809, 0.0178, 0.9355], ["Si", 0.18, 0.0143, 0.6529], ["O", 0.1273, 0.3303, 0.7046], ["Si", 0.8364, 0.3439, 0.6559], ["O", 0.8867, 0.6832, 0.9566], ["O", 0.3035, 0.1775, 0.7457], ["O", 0.481, 0.4461, 0.9024], ["O", 0.1913, 0.495, 0.8462]]}, "structure_after_r2scan": {"lattice_angstrom": [[9.567, 5.524, 0.0], [-9.567, 5.524, 0.0], [0.0, 0.0, 46.422]], "sites_fractional": [["Ga", 0.999, 0.502, 0.6046], ["Ga", 0.1648, 0.836, 0.603], ["Ga", 0.9992, 0.0012, 0.6047], ["Ga", 0.1625, 0.3297, 0.6065], ["Ga", 0.3258, 0.6601, 0.6057], ["Ga", 0.3311, 0.1663, 0.5989], ["Ga", 0.4975, 0.5038, 0.6044], ["Ga", 0.6622, 0.8332, 0.6042], ["Ga", 0.4967, 0.997, 0.6097], ["Ga", 0.6671, 0.3332, 0.603], ["Ga", 0.826, 0.6642, 0.6057], ["Ga", 0.8333, 0.1716, 0.6051], ["N", 0.1626, 0.6684, 0.5909], ["N", 0.3351, 0.9976, 0.5898], ["N", 0.1616, 0.1656, 0.5893], ["N", 0.329, 0.4958, 0.5908], ["N", 0.4936, 0.8314, 0.5923], ["N", 0.5016, 0.3377, 0.591], ["N", 0.6641, 0.6674, 0.5899], ["N", 0.8326, 0.0032, 0.5923], ["N", 0.6624, 0.1622, 0.5914], ["N", 0.8318, 0.5022, 0.5906], ["N", 0.9937, 0.8315, 0.5913], ["N", 0.9998, 0.3362, 0.5908], ["Ga", 0.1662, 0.6666, 0.5487], ["Ga", 0.3347, 0.9984, 0.5483], ["Ga", 0.1648, 0.1671, 0.5479], ["Ga", 0.3324, 0.4991, 0.549], ["Ga", 0.4984, 0.8335, 0.5497], ["Ga", 0.5014, 0.3354, 0.5482], ["Ga", 0.6666, 0.6667, 0.5484], ["Ga", 0.8334, 0.0008, 0.5491], ["Ga", 0.6653, 0.1646, 0.5492], ["Ga", 0.8338, 0.5011, 0.5486], ["Ga", 0.9986, 0.8328, 0.5488], ["Ga", 0.0006, 0.3339, 0.5489], ["N", 0.0, 0.5, 0.5347], ["N", 0.1667, 0.8333, 0.5347], ["N", 0.0, 0.0, 0.5347], ["N", 0.1667, 0.3333, 0.5347], ["N", 0.3333, 0.6667, 0.5347], ["N", 0.3333, 0.1667, 0.5347], ["N", 0.5, 0.5, 0.5347], ["N", 0.6667, 0.8333, 0.5347], ["N", 0.5, 0.0, 0.5347], ["N", 0.6667, 0.3333, 0.5347], ["N", 0.8333, 0.6667, 0.5347], ["N", 0.8333, 0.1667, 0.5347], ["Ga", 0.0, 0.5, 0.4925], ["Ga", 0.1667, 0.8333, 0.4925], ["Ga", 0.0, 0.0, 0.4925], ["Ga", 0.1667, 0.3333, 0.4925], ["Ga", 0.3333, 0.6667, 0.4925], ["Ga", 0.3333, 0.1667, 0.4925], ["Ga", 0.5, 0.5, 0.4925], ["Ga", 0.6667, 0.8333, 0.4925], ["Ga", 0.5, 0.0, 0.4925], ["Ga", 0.6667, 0.3333, 0.4925], ["Ga", 0.8333, 0.6667, 0.4925], ["Ga", 0.8333, 0.1667, 0.4925], ["N", 0.1667, 0.6667, 0.4787], ["N", 0.3333, 1.0, 0.4787], ["N", 0.1667, 0.1667, 0.4787], ["N", 0.3333, 0.5, 0.4787], ["N", 0.5, 0.8333, 0.4787], ["N", 0.5, 0.3333, 0.4787], ["N", 0.6667, 0.6667, 0.4787], ["N", 0.8333, 1.0, 0.4787], ["N", 0.6667, 0.1667, 0.4787], ["N", 0.8333, 0.5, 0.4787], ["N", 0.0, 0.8333, 0.4787], ["N", 1.0, 0.3333, 0.4787], ["Ga", 0.1667, 0.6667, 0.4366], ["Ga", 0.3333, 1.0, 0.4366], ["Ga", 0.1667, 0.1667, 0.4366], ["Ga", 0.3333, 0.5, 0.4366], ["Ga", 0.5, 0.8333, 0.4366], ["Ga", 0.5, 0.3333, 0.4366], ["Ga", 0.6667, 0.6667, 0.4366], ["Ga", 0.8333, 1.0, 0.4366], ["Ga", 0.6667, 0.1667, 0.4366], ["Ga", 0.8333, 0.5, 0.4366], ["Ga", 0.0, 0.8333, 0.4366], ["Ga", 1.0, 0.3333, 0.4366], ["N", 0.0, 0.5, 0.4228], ["N", 0.1667, 0.8333, 0.4228], ["N", 0.0, 0.0, 0.4228], ["N", 0.1667, 0.3333, 0.4228], ["N", 0.3333, 0.6667, 0.4228], ["N", 0.3333, 0.1667, 0.4228], ["N", 0.5, 0.5, 0.4228], ["N", 0.6667, 0.8333, 0.4228], ["N", 0.5, 0.0, 0.4228], ["N", 0.6667, 0.3333, 0.4228], ["N", 0.8333, 0.6667, 0.4228], ["N", 0.8333, 0.1667, 0.4228], ["Ga", 0.0, 0.5, 0.3806], ["Ga", 0.1667, 0.8333, 0.3806], ["Ga", 0.0, 0.0, 0.3806], ["Ga", 0.1667, 0.3333, 0.3806], ["Ga", 0.3333, 0.6667, 0.3806], ["Ga", 0.3333, 0.1667, 0.3806], ["Ga", 0.5, 0.5, 0.3806], ["Ga", 0.6667, 0.8333, 0.3806], ["Ga", 0.5, 0.0, 0.3806], ["Ga", 0.6667, 0.3333, 0.3806], ["Ga", 0.8333, 0.6667, 0.3806], ["Ga", 0.8333, 0.1667, 0.3806], ["N", 0.1667, 0.6667, 0.3668], ["N", 0.3333, 1.0, 0.3668], ["N", 0.1667, 0.1667, 0.3668], ["N", 0.3333, 0.5, 0.3668], ["N", 0.5, 0.8333, 0.3668], ["N", 0.5, 0.3333, 0.3668], ["N", 0.6667, 0.6667, 0.3668], ["N", 0.8333, 1.0, 0.3668], ["N", 0.6667, 0.1667, 0.3668], ["N", 0.8333, 0.5, 0.3668], ["N", 0.0, 0.8333, 0.3668], ["N", 1.0, 0.3333, 0.3668], ["H", 0.3333, 1.0, 0.3449], ["H", 0.1667, 0.1667, 0.3449], ["H", 0.3333, 0.5, 0.3449], ["H", 0.5, 0.8333, 0.3449], ["H", 0.6667, 0.6667, 0.3449], ["H", 0.6667, 0.1667, 0.3449], ["H", 0.8333, 0.5, 0.3449], ["H", 0.0, 0.8333, 0.3449], ["H", 1.0, 0.3333, 0.3449], ["Ga", 0.0029, 0.5029, 0.003], ["Ga", 0.1688, 0.8337, 0.0038], ["Ga", 0.001, 0.9988, 0.9992], ["Ga", 0.1707, 0.3301, 0.0005], ["Ga", 0.3355, 0.6673, 0.999], ["Ga", 0.3345, 0.1661, 0.0017], ["Ga", 0.5016, 0.4983, 0.9981], ["Ga", 0.6697, 0.8319, 0.9974], ["Ga", 0.5033, 0.0014, 0.9997], ["Ga", 0.6694, 0.3337, 0.9985], ["Ga", 0.8373, 0.6655, 0.9979], ["Ga", 0.8371, 0.1703, 0.9986], ["N", 0.1712, 0.6672, 0.0154], ["N", 0.3366, 0.0012, 0.0143], ["N", 0.166, 0.1632, 0.0145], ["N", 0.3348, 0.499, 0.013], ["N", 0.5045, 0.8333, 0.0131], ["N", 0.5009, 0.3328, 0.0138], ["N", 0.6712, 0.6661, 0.0118], ["N", 0.8357, 0.001, 0.0123], ["N", 0.6706, 0.168, 0.0135], ["N", 0.8348, 0.5017, 0.0139], ["N", 0.9987, 0.8331, 0.0137], ["N", 0.0051, 0.3351, 0.0132], ["Ga", 0.1681, 0.6664, 0.0567], ["Ga", 0.3348, 0.0008, 0.0564], ["Ga", 0.1662, 0.1659, 0.0563], ["Ga", 0.3339, 0.5002, 0.0553], ["Ga", 0.501, 0.8333, 0.0551], ["Ga", 0.5007, 0.334, 0.0555], ["Ga", 0.6674, 0.6668, 0.0547], ["Ga", 0.8331, 0.9999, 0.0549], ["Ga", 0.6672, 0.1671, 0.0553], ["Ga", 0.8324, 0.5004, 0.0558], ["Ga", 0.9985, 0.8331, 0.0559], ["Ga", 0.0004, 0.3329, 0.0558], ["N", 0.0, 0.5, 0.0697], ["N", 0.1667, 0.8333, 0.0697], ["N", 0.0, 0.0, 0.0697], ["N", 0.1667, 0.3333, 0.0697], ["N", 0.3333, 0.6667, 0.0697], ["N", 0.3333, 0.1667, 0.0697], ["N", 0.5, 0.5, 0.0697], ["N", 0.6667, 0.8333, 0.0697], ["N", 0.5, 0.0, 0.0697], ["N", 0.6667, 0.3333, 0.0697], ["N", 0.8333, 0.6667, 0.0697], ["N", 0.8333, 0.1667, 0.0697], ["Ga", 0.0, 0.5, 0.1119], ["Ga", 0.1667, 0.8333, 0.1119], ["Ga", 0.0, 0.0, 0.1119], ["Ga", 0.1667, 0.3333, 0.1119], ["Ga", 0.3333, 0.6667, 0.1119], ["Ga", 0.3333, 0.1667, 0.1119], ["Ga", 0.5, 0.5, 0.1119], ["Ga", 0.6667, 0.8333, 0.1119], ["Ga", 0.5, 0.0, 0.1119], ["Ga", 0.6667, 0.3333, 0.1119], ["Ga", 0.8333, 0.6667, 0.1119], ["Ga", 0.8333, 0.1667, 0.1119], ["N", 0.1667, 0.6667, 0.1257], ["N", 0.3333, 1.0, 0.1257], ["N", 0.1667, 0.1667, 0.1257], ["N", 0.3333, 0.5, 0.1257], ["N", 0.5, 0.8333, 0.1257], ["N", 0.5, 0.3333, 0.1257], ["N", 0.6667, 0.6667, 0.1257], ["N", 0.8333, 1.0, 0.1257], ["N", 0.6667, 0.1667, 0.1257], ["N", 0.8333, 0.5, 0.1257], ["N", 0.0, 0.8333, 0.1257], ["N", 1.0, 0.3333, 0.1257], ["Ga", 0.1667, 0.6667, 0.1678], ["Ga", 0.3333, 1.0, 0.1678], ["Ga", 0.1667, 0.1667, 0.1678], ["Ga", 0.3333, 0.5, 0.1678], ["Ga", 0.5, 0.8333, 0.1678], ["Ga", 0.5, 0.3333, 0.1678], ["Ga", 0.6667, 0.6667, 0.1678], ["Ga", 0.8333, 1.0, 0.1678], ["Ga", 0.6667, 0.1667, 0.1678], ["Ga", 0.8333, 0.5, 0.1678], ["Ga", 0.0, 0.8333, 0.1678], ["Ga", 1.0, 0.3333, 0.1678], ["N", 0.0, 0.5, 0.1816], ["N", 0.1667, 0.8333, 0.1816], ["N", 0.0, 0.0, 0.1816], ["N", 0.1667, 0.3333, 0.1816], ["N", 0.3333, 0.6667, 0.1816], ["N", 0.3333, 0.1667, 0.1816], ["N", 0.5, 0.5, 0.1816], ["N", 0.6667, 0.8333, 0.1816], ["N", 0.5, 0.0, 0.1816], ["N", 0.6667, 0.3333, 0.1816], ["N", 0.8333, 0.6667, 0.1816], ["N", 0.8333, 0.1667, 0.1816], ["Ga", 0.0, 0.5, 0.2238], ["Ga", 0.1667, 0.8333, 0.2238], ["Ga", 0.0, 0.0, 0.2238], ["Ga", 0.1667, 0.3333, 0.2238], ["Ga", 0.3333, 0.6667, 0.2238], ["Ga", 0.3333, 0.1667, 0.2238], ["Ga", 0.5, 0.5, 0.2238], ["Ga", 0.6667, 0.8333, 0.2238], ["Ga", 0.5, 0.0, 0.2238], ["Ga", 0.6667, 0.3333, 0.2238], ["Ga", 0.8333, 0.6667, 0.2238], ["Ga", 0.8333, 0.1667, 0.2238], ["N", 0.1667, 0.6667, 0.2376], ["N", 0.3333, 1.0, 0.2376], ["N", 0.1667, 0.1667, 0.2376], ["N", 0.3333, 0.5, 0.2376], ["N", 0.5, 0.8333, 0.2376], ["N", 0.5, 0.3333, 0.2376], ["N", 0.6667, 0.6667, 0.2376], ["N", 0.8333, 1.0, 0.2376], ["N", 0.6667, 0.1667, 0.2376], ["N", 0.8333, 0.5, 0.2376], ["N", 0.0, 0.8333, 0.2376], ["N", 1.0, 0.3333, 0.2376], ["H", 0.3333, 1.0, 0.2595], ["H", 0.1667, 0.1667, 0.2595], ["H", 0.3333, 0.5, 0.2595], ["H", 0.5, 0.8333, 0.2595], ["H", 0.6667, 0.6667, 0.2595], ["H", 0.6667, 0.1667, 0.2595], ["H", 0.8333, 0.5, 0.2595], ["H", 0.0, 0.8333, 0.2595], ["H", 1.0, 0.3333, 0.2595], ["Si", 0.1667, 0.1539, 0.9468], ["Si", 0.0321, 0.0859, 0.8278], ["O", 0.4952, 0.0021, 0.6497], ["O", 0.9664, 0.4937, 0.6447], ["Ho", 0.5012, 0.3174, 0.9353], ["O", 0.5062, 0.5365, 0.645], ["O", 0.1608, 0.8601, 0.6438], ["O", 0.3238, 0.7456, 0.7864], ["Ho", 0.8543, 0.8397, 0.9222], ["Ho", 0.0813, 0.4981, 0.8075], ["Ho", 0.1709, 0.024, 0.8746], ["O", 0.9753, 0.8365, 0.886], ["Si", 0.7705, 0.3355, 0.7988], ["Ho", 0.5337, 0.2651, 0.7383], ["Ho", 0.5232, 0.9215, 0.6958], ["O", 0.4991, 0.8365, 0.9111], ["O", 0.0521, 0.5818, 0.7121], ["O", 0.8126, 0.9954, 0.9038], ["Si", 0.6546, 0.6774, 0.6566], ["O", 0.8925, 0.4713, 0.7824], ["O", 0.0341, 0.0117, 0.6455], ["O", 0.6858, 0.8366, 0.9573], ["O", 0.574, 0.2237, 0.8988], ["O", 0.9463, 0.5433, 0.8501], ["Ho", 0.3043, 0.4736, 0.6729], ["O", 0.394, 0.1247, 0.8534], ["O", 0.4807, 0.5471, 0.853], ["O", 0.4936, 0.4927, 0.959], ["O", 0.8524, 0.2119, 0.6452], ["O", 0.4968, 0.9981, 0.9603], ["O", 0.5742, 0.044, 0.8614], ["O", 0.1428, 0.7926, 0.7593], ["Ho", 0.9239, 0.3811, 0.7338], ["O", 0.8203, 0.3494, 0.6902], ["O", 0.7184, 0.5393, 0.8705], ["O", 0.9031, 0.1847, 0.7493], ["O", 0.7552, 0.9979, 0.6954], ["O", 0.1553, 0.2884, 0.9598], ["O", 0.0067, 0.524, 0.9626], ["Ho", 0.7991, 0.8786, 0.7251], ["O", 0.655, 0.2202, 0.7766], ["Si", 0.2218, 0.8212, 0.7906], ["Ho", 0.2507, 0.6714, 0.7365], ["Ho", 0.903, 0.6536, 0.762], ["O", 0.5251, 0.1095, 0.7102], ["O", 0.7855, 0.8741, 0.7755], ["O", 0.549, 0.3697, 0.6975], ["Si", 0.4968, 0.811, 0.7799], ["O", 0.6556, 0.7126, 0.8956], ["O", 0.3104, 0.1661, 0.9611], ["Si", 0.0266, 0.6717, 0.9491], ["Si", 0.702, 0.7476, 0.7997], ["O", 0.3195, 0.9825, 0.796], ["O", 0.279, 0.8508, 0.7062], ["Ho", 0.8242, 0.089, 0.7899], ["O", 0.2732, 0.6154, 0.6429], ["O", 0.5838, 0.9497, 0.8], ["O", 0.0533, 0.148, 0.795], ["O", 0.3174, 0.1436, 0.6377], ["Ho", 0.2797, 0.3974, 0.8698], ["Si", 0.4711, 0.088, 0.8792], ["Ho", 0.5114, 0.0971, 0.8167], ["Ho", 0.6932, 0.9144, 0.8655], ["O", 0.5067, 0.8306, 0.7451], ["O", 0.0268, 0.01, 0.9579], ["O", 0.1565, 0.8091, 0.9646], ["O", 0.1305, 0.4644, 0.7615], ["O", 0.2378, 0.0608, 0.685], ["O", 0.7572, 0.4612, 0.738], ["O", 0.6696, 0.329, 0.8249], ["Ho", 0.4543, 0.6241, 0.9287], ["O", 0.0461, 0.9456, 0.832], ["O", 0.7829, 0.6508, 0.6454], ["O", 0.3342, 0.9755, 0.8974], ["O", 0.1529, 0.3077, 0.6454], ["O", 0.6637, 0.6812, 0.6913], ["O", 0.3343, 0.6707, 0.9597], ["Ho", 0.3316, 0.844, 0.9336], ["O", 0.8751, 0.055, 0.8368], ["O", 0.2292, 0.4918, 0.9074], ["O", 0.728, 0.7832, 0.8339], ["O", 0.8514, 0.1873, 0.959], ["Ho", 0.0239, 0.3654, 0.936], ["O", 0.9289, 0.3784, 0.8974], ["Ho", 0.1737, 0.6923, 0.6737], ["O", 0.1881, 0.1617, 0.9125], ["Ho", 0.1256, 0.2381, 0.7475], ["O", 0.6623, 0.8155, 0.6432], ["O", 0.3435, 0.6595, 0.6965], ["O", 0.1501, 0.1902, 0.8512], ["Ho", 0.4868, 0.1873, 0.6708], ["O", 0.5376, 0.6935, 0.7905], ["Ho", 0.9797, 0.1467, 0.679], ["Si", 0.5887, 0.563, 0.8776], ["O", 0.8999, 0.7494, 0.7225], ["O", 0.0178, 0.042, 0.7196], ["Ho", 0.9013, 0.7184, 0.8431], ["O", 0.7712, 0.6481, 0.7966], ["O", 0.8726, 0.2847, 0.8134], ["O", 0.6642, 0.3441, 0.9603], ["O", 0.6863, 0.3262, 0.6432], ["Ho", 0.1777, 0.9688, 0.7266], ["Ho", 0.7664, 0.5446, 0.6965], ["Ho", 0.763, 0.3682, 0.8687], ["O", 0.0933, 0.6848, 0.9177], ["Ho", 0.1027, 0.5642, 0.8799], ["O", 0.1015, 0.7186, 0.8124], ["Ho", 0.6777, 0.009, 0.9361], ["Si", 0.1804, 0.0138, 0.6534], ["O", 0.1262, 0.3298, 0.7041], ["Si", 0.835, 0.3437, 0.6563], ["O", 0.8865, 0.6838, 0.9561], ["O", 0.3036, 0.1788, 0.7444], ["O", 0.4781, 0.4497, 0.9016], ["O", 0.1846, 0.4928, 0.8458]]}, "definitions": "The barrier for holes is the channel's valence edge less the insulator's, and that for electrons is the insulator's conduction edge less the channel's. By our own rule, the glass's valence edge passes over one filled level for every 20 anions, which in oxides usually puts it 0.2 to 0.7 eV under the highest, and with nitrogen can put it further. Its conduction edge passes over up to as many empty levels that are spread over fewer than ten atoms.", "run_times": ["r²SCAN and HSE06 on the channel's crystal in our DFT code (4 atoms): 11 s on 16 vCPUs (Intel Xeon).", "melt, quench and vibrations of the glass with PET-MAD, 6 runs (106 atoms): 1,112 to 1,254 s each on 4 vCPUs (Intel Xeon).", "r²SCAN relaxation of the glass in our DFT code, 6 runs (106 atoms): 149 to 570 s each on 16 vCPUs (Intel Xeon).", "levels of the glass in our DFT code, once with HSE06 and twice with dielectric-dependent PBE0, 6 runs (106 atoms): 219 to 555 s each on 16 vCPUs (AMD EPYC, Intel Xeon).", "melt and quench of the insulator on the channel with PET-MAD, 10 runs (283 atoms): 516 to 6,582 s each on 16 vCPUs (AMD EPYC, Intel Xeon).", "r²SCAN relaxation of the stack in our DFT code, 10 runs (373 atoms): 454 to 994 s each on 16 vCPUs (Intel Xeon)."]}